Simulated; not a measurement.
{"formula": "NaSnN", "space_group": "P6_3mc", "property": "one free layer's structure and bands, and the energy to peel it off the crystal", "method": {"name": "r²SCAN+rVV10", "program": "dft", "known_error": "In our tests its exfoliation energies lay within the wide scatter of measurements for three crystals and 35% under the one measurement for a fourth, the gaps of 11 monolayers were on average a fifth narrower than tunnelling spectra give on a substrate (which itself narrows them), and the ionisation energies of three dichalcogenides were within 0.15 eV of the usual values on a substrate, so that with the narrow gaps their affinities came out 0.4 to 0.6 eV too large, while wide-gap BN's ionisation energy was 1.5 eV too small."}, "notes": ["Those differ slightly, which adds to the error of any difference between the runs, and can by itself fail a check.", "Energies are for each Å² that the layer has in the crystal.", "A layer's two faces differ, and the crystal's layers all point one way, so the free layer's energy includes that of the field across it, which the crystal lacks.", "The layer is polar, so its ionisation energies and affinities are for its lower face and then its upper one, by the heights in its structure.", "The layer's values leave out spin–orbit coupling.", "The layer was relaxed with about 14 Å of vacuum between its images, keeping its symmetry, and wasn't tested for distortions or unstable vibrations. Its cell is converged to about 0.3% by its stress, with any steps made between relaxations in fixed cells.", "The space group and the ground state are the bulk crystal's, as are the sizes of the errors in the later notes, though their warnings about the method hold for the layer too.", "The remaining notes are on the crystal's structure and ground state.", "One of its competing phases is an azide, and r²SCAN makes azides too stable beside N₂. So an azide can seem stable though the real one would release energy by giving off N₂.", "The gap in r²SCAN+rVV10 is typically 20 to 30% too narrow, by our tests."], "caution": "Some of these results are doubtful; see the notes after them.", "values": {"exfoliation_energy_meV_per_Å2": 111.3, "exfoliation_energy_meV_per_atom": 354, "layer_band_gap_eV": 0.11, "layer_gap_is_direct": false, "layer_least_direct_gap_eV": 1.15, "layer_valence_top_at": "K", "layer_conduction_bottom_at": "Γ", "layer_ionisation_energy_eV": [2.06, 5.66], "layer_electron_affinity_eV": [1.95, 5.54], "layer_step_in_vacuum_level_eV": 3.6, "layer_magnetic_order": "none", "layer_thickness_between_outermost_nuclei_Å": 2.47, "layer_strain_when_freed_percent": 1.9, "layer_spacing_in_the_crystal_Å": 5.4, "shortest_contact_between_layers_Å": 3.36}, "structure": {"free_layer": {"layer_group_in_its_standard_setting": "p3m1", "cell": {"a": 3.384, "b": 3.384, "gamma": 120.0}, "columns": ["element", "x", "y", "height_Å"], "atoms": [["Na", 0.6667, 0.3333, -1.234], ["Sn", 0.0, 0.0, 1.234], ["N", 0.3333, 0.6667, 0.061]], "relaxed_in": "r²SCAN+rVV10"}, "bulk_crystal": {"cell": {"a": 3.32, "c": 10.806}, "sites": [["Na", "2b", "1/3", "2/3", 0], ["Sn", "2a", 0, 0, 0.2443], ["N", "2b", "1/3", "2/3", 0.6456]], "relaxed_in": "r²SCAN+rVV10", "starting_structure": "a measured one from the Crystallography Open Database"}}, "ground_state": {"method": "r²SCAN+rVV10", "program": "dft", "energy_above_hull_meV_per_atom": 0, "magnetic_order": "none"}, "notes_on_the_results": {"notes": ["Where the edges lie is less sure than the gap, since other valleys may come close.", "The layer's gap in HSE06 isn't given, since that is set up only for a layer with a gap of its own whose two faces' vacuum levels differ by under 0.5 eV.", "In the DFT code's r²SCAN+rVV10, with no dipole correction, the layer's gap is 0.31 eV with spin–orbit coupling and 0.31 eV without. Without the dipole correction, the field of the layer's images can move both these results, so neither can be set against the 0.11 eV that it has with that correction.", "The gap with spin–orbit coupling isn't given as a value, since its run lacks a dipole correction.", "The free layer's field may be why its gap is narrower than the crystal's. Its two edges would then lie towards opposite faces, and light might be only weakly absorbed between them. Neither was calculated.", "The shortest contact between the crystal's layers is Na–Sn, which may be partly a chemical bond, unlike those in the van der Waals crystals of our tests."]}, "run_times": {"this_property": ["r²SCAN+rVV10 single point, 8 runs: from 6 s (3 atoms, 49 k-points, cell with vacuum) to 12 s (6 atoms, 147 k-points) on 4 vCPUs (AMD EPYC), summing to 69 s.", "r²SCAN+rVV10 relaxation in a fixed cell (3 atoms, 49 k-points, cell with vacuum, 6 steps): 48 s on 4 vCPUs (AMD EPYC).", "r²SCAN+rVV10 relaxation in a fixed cell, 2 runs (3 atoms, 49 k-points, cell with vacuum, 5 steps): 8 to 9 s each on 4 vCPUs (AMD EPYC).", "r²SCAN+rVV10 single point with band energies, 4 runs (3 atoms, 81 k-points, cell with vacuum): from 8 s (bands at 9 k-points) to 16 s (bands at 103 k-points) on 4 vCPUs (AMD EPYC), summing to 47 s.", "r²SCAN+rVV10+SOC single point with band energies (3 atoms, 144 k-points, bands at 12 k-points): 16 s on 4 vCPUs (AMD EPYC).", "Together these used 13 vCPU-minutes."]}}